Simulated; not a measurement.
{"formula": "SrCaSnN", "space_group": "Cmcm", "property": "surface energy and work function", "of": {"face": "(1 5 0)", "termination": "Sn, with SrCa at 0.28 Å beneath it as cut"}, "method": {"name": "r²SCAN on a slab", "program": "dft", "known_error": "In our r²SCAN tests, work functions were 0.2 eV too low on average and up to 0.7 (37 faces of 16 crystals), and five elements' mean surface energies within 21% of measurement; compounds' are untested."}, "notes": ["The surface stress is rough: in our test on one face of a metal, it went from 0.8 to 1.9 N/m with the mesh and the thickness.", "The cut breaks 8.8 Sr–Sn (3.48 to 3.84 Å), 2.9 Ca–N (2.44 Å) and 2.9 Sr–N (2.54 Å) bonds per nm², besides 2.9 Ca–Sn (3.81 Å) contacts, for the two new faces together.", "The slab is bare and stoichiometric. A learned potential (PET-OMat) chose its cut and starting positions, from which r²SCAN relaxed it, with its middle held. A reconstruction may have been missed, and no other thickness was tried.", "The values leave out spin–orbit coupling."], "values": {"surface_energy_J_per_m2": 0.61, "work_function_eV": 2.85, "tensile_surface_stress_averaged_over_directions_N_per_m": 0.9, "outer_atoms_move_out_from_slab_middle_A": {"Sn": -0.27}}, "structure": {"cell": {"a": 3.7, "b": 21.02, "c": 4.893}, "sites": [["Sr", "4c", 0, 0.1194, 0.25], ["Ca", "4c", 0, 0.2778, 0.25], ["Sn", "4c", 0, 0.4592, 0.25], ["N", "4c", 0, 0.7022, 0.25]], "relaxed_in": "r²SCAN", "starting_structure": "a calculated one, made by putting other elements into a structure from the Materials Project or the Crystallography Open Database and relaxing it with the learned potential PET-OMat", "slab": {"atoms": 32, "thickness_A": 11.1, "surface_cell": {"a": 4.89, "b": 14.0, "gamma": 90.0}}}, "ground_state": {"method": "r²SCAN", "program": "dft", "energy_above_hull_meV_per_atom": 38, "magnetic_order": "none"}, "run_times": {"this_property": ["The learned potential PET-OMat, first guess at the structure, which DFT may not use (8 atoms): 9 s on 4 vCPUs (AMD EPYC).", "The learned potential PET-OMat, screening and relaxations of candidate slabs, 3 runs (at most 112 atoms): from 31 s (1 face) to 3.9 min (14 faces) on 16 vCPUs (AMD EPYC), summing to 5.2 min.", "r²SCAN relaxation in a fixed cell, 4 runs (cell with vacuum): from 21 s (8 atoms, 80 k-points, 5 steps) to 88 s (24 atoms, 40 k-points, 5 steps) on 16 vCPUs (Intel Xeon), summing to 3.4 min.", "r²SCAN single point, 7 runs: from 22 s (8 atoms, 1,152 k-points) to 97 s (32 atoms, 48 k-points, cell with vacuum) on 16 vCPUs, summing to 5.5 min.", "r²SCAN single point (8 atoms, 180 k-points, cell with vacuum): 50 s on 4 vCPUs (Intel Xeon).", "Together these used 3.8 vCPU-hours.", "These runs were for 4 cuts of its faces together."]}}